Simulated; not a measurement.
{"material": "Dy on β-Ga₂O₃(-201)", "family": "contacts to zinc oxide and gallium oxide", "design": {"semiconductor": "beta-Ga2O3", "face": "(-201)", "contact": "Dy"}, "name": "Dy on β-Ga₂O₃(-201)", "semiconductor": "beta-Ga2O3", "semiconductor_face": "(-201)", "contact": "Dy", "contact_structure": "hcp", "contact_space_group": "P6_3/mmc", "spin": "none, so any magnetic order is left out", "terminating_element": null, "segregated_element": null, "method": "Periodic cells of alternating semiconductor and contact, each with two interfaces and its own orientation of the contact, which takes the strain. The learned potential PET-MAD chose each cell's endings and arrangement. The DFT code then relaxed all but the semiconductor's middle in r²SCAN (PAW, 480 eV). That build's own runs of the bulk crystals set its energies and levels against tables of the crystals' lattices, energies of formation and HSE06 band edges. Those tables and the comparison with measurements were made beforehand, with older builds of the DFT code. A barrier joins r²SCAN's Fermi level to the bulk's HSE06 band edges through the electrostatic potential in that middle. It and the interface energy are means of the cell's two interfaces. The interface energy is against the bulk semiconductor and the strained contact, whose strain energy is r²SCAN's, at the chemical potentials given, which are in the middle of any range that is left free, and against the pure element for any added atoms. What any stress in that crystal adds to their difference is taken out. The comparison with measurements doesn't test that strain energy. The interface energy with no reservoir has each cell at the potentials that favour it least, of those that the two crystals allow. A relaxation has settled once its forces are under 0.12 eV/Å and the next step promises under 0.03 eV, or once they are under 0.35 eV/Å and two steps have gained under 0.03 eV.", "check_against_measurements": {"summary": "This method failed its comparison with measurements on such contacts. Against published electron barriers of 28 contacts on ZnO and β-Ga₂O₃, it was 0.57 eV off (root mean square), and 0.28 eV too low on average. The difference between two contacts was 0.75 eV off, which is worse than the 0.25 eV of predicting none, as it makes barriers vary with the metal far more than measured ones do. Compounds and interface energies are unchecked. That comparison came before the search was made to favour stoichiometric faces, and a rerun of most of its cases was still worse than predicting none. The calculated gaps of ZnO and β-Ga₂O₃ are only 2.50 and 4.19 eV, against a measured 3.35 (as quoted in Allen's thesis, University of Canterbury, 2008) and 4.88 (as quoted by Mock et al., Physical Review B 96, 245205, 2017), so hole barriers are probably too low. So these values are this method's, and aren't known to be a real contact's.", "properties": {}}, "notes": ["the 4f electrons of Dy are held in the core, as for a trivalent atom", "every interface is clean and at 0 K; the search lets the outer 3 to 4 Å of each crystal mix, which for a reactive metal can take up most or all of the contact, as that may be only 11 Å thick", "the search is short and can miss the lowest arrangement, and the barriers have no image lowering or band bending", "the k-mesh is shifted to leave out the zone's centre, so states at a band's very edge aren't sampled; a negative barrier means that the Fermi level lies in the band, and its size is rough", "the learned potential was given Y in place of Dy", "in choosing the cells, any more or less O than a stoichiometric face has was priced at whichever end of the semiconductor's range of chemical potentials favours it least"], "caution": "Some of these results are doubtful; see the notes after them.", "electron_barrier_eV": -0.09, "hole_barrier_eV": 4.28, "hse06_band_gap_eV": 4.19, "interface_energy_J_per_m2": -6.73, "interface_energy_with_no_reservoir_J_per_m2": -5.07, "values_are": "means over the cells", "cells_without_a_result": 0, "barrier_standard_error_eV": 0.27, "barrier_standard_error_is": "from the 0.27 eV by which such a contact's cells usually scatter", "chemical_potentials_against_the_elements_eV": {"Ga": -2.61, "O": -1.74, "Dy": 0.0}, "cells": [{"contact_face": "(0001)", "contact_strains_percent": [3.6, -5.4], "area_angstrom2": 67.2, "formula": "Dy30Ga60O98", "electron_barrier_eV": -0.09, "hole_barrier_eV": 4.28, "interface_energy_J_per_m2": -6.73, "rough_electron_barriers_at_the_semiconductors_upper_and_lower_faces_from_the_field_in_its_middle_eV": null, "k_mesh": [4, 4, 1], "largest_force_eV_per_angstrom": 0.048, "relaxation_settled": true, "thickest_mixed_layer_angstrom": 6.6, "contact_atoms": 30, "contact_atoms_over_3.6_angstrom_from_the_semiconductors": 4, "structure_from_the_learned_potential": {"lattice_angstrom": [[-1.519, 7.369, 0.0], [-9.115, 0.0, 0.0], [3.981, 2.457, 39.235]], "species": ["O", "Dy", "Dy", "Dy", "Dy", "Dy", "Dy", "O", "O", "O", "O", "O", "Ga", "O", "Dy", "Dy", "Dy", "Dy", "Dy", "O", "O", "O", "Ga", "Ga", "Ga", "Ga", "Ga", "O", "O", "O", "O", "O", "O", "O", "O", "O", "Ga", "Ga", "Ga", "Ga", "Ga", "Ga", "O", "O", "O", "O", "O", "O", "O", "O", "O", "Ga", "Ga", "Ga", "Ga", "Ga", "Ga", "O", "O", "O", "O", "O", "O", "O", "O", "O", "Ga", "Ga", "Ga", "Ga", "Ga", "Ga", "O", "O", "O", "O", "O", "O", "O", "O", "O", "Ga", "Ga", "Ga", "Ga", "Ga", "Ga", "O", "O", "O", "O", "O", "O", "O", "O", "O", "Ga", "Ga", "Ga", "Ga", "Ga", "Ga", "O", "O", "O", "O", "O", "O", "O", "O", "O", "Ga", "Ga", "Ga", "Ga", "Ga", "Ga", "O", "O", "O", "O", "O", "O", "O", "O", "O", "Ga", "Ga", "Ga", "Ga", "Ga", "Ga", "O", "O", "O", "O", "O", "O", "O", "O", "O", "Ga", "Ga", "Ga", "Ga", "Ga", "Ga", "Ga", "O", "O", "O", "O", "O", "O", "O", "O", "O", "Ga", "Dy", "Dy", "Dy", "Ga", "Ga", "O", "O", "Dy", "Dy", "Dy", "Dy", "Ga", "Ga", "O", "O", "O", "O", "Dy", "Dy", "Dy", "Dy", "Dy", "Dy", "O", "Dy", "Dy", "Dy", "Dy", "Dy", "Dy"], "cartesian_positions_angstrom": [[-5.558, 0.418, -16.301], [-4.025, 4.679, -16.497], [-6.743, 2.232, -16.157], [-0.944, 3.158, -16.162], [-3.45, 0.952, -15.8], [-7.142, 5.831, -15.208], [-1.418, 6.787, -15.524], [-8.614, 1.593, -15.288], [-2.23, 4.704, -15.072], [-1.94, 2.033, -14.401], [-5.719, 7.237, -13.971], [-8.664, 6.628, -13.879], [-5.715, 3.624, -13.918], [-2.241, 7.068, -13.372], [-3.006, 3.539, -13.351], [-9.124, 1.927, -13.09], [-5.778, 0.949, -12.929], [-4.218, 6.634, -12.53], [-9.864, 6.051, -12.128], [-9.268, 3.894, -11.858], [-7.659, 0.838, -11.67], [-2.84, 4.933, -11.627], [-1.573, 1.219, -10.367], [-4.457, 1.208, -10.299], [-9.074, 3.915, -10.023], [-3.134, 4.119, -9.961], [-7.534, 1.309, -9.887], [-9.131, 5.741, -9.485], [-5.987, 5.753, -9.367], [-4.449, 2.998, -9.395], [-1.558, 3.146, -9.369], [-7.651, 3.052, -9.288], [-9.154, 0.716, -9.211], [-6.001, 0.743, -9.109], [-3.044, 5.716, -9.063], [-2.955, 0.805, -9.118], [-7.481, 6.325, -8.55], [-4.622, 6.469, -8.413], [-1.488, 6.436, -8.411], [-4.57, 2.852, -7.501], [-1.548, 2.858, -7.375], [-7.588, 2.947, -7.338], [-9.154, 3.872, -7.064], [-3.06, 3.803, -6.984], [-6.044, 3.838, -6.992], [-7.623, 6.191, -6.716], [-7.615, 1.252, -6.674], [-1.487, 6.207, -6.626], [-1.504, 1.209, -6.646], [-4.56, 6.214, -6.602], [-4.552, 1.227, -6.662], [-6.076, 0.579, -5.623], [-3.046, 0.574, -5.575], [-9.11, 0.572, -5.563], [-6.065, 5.232, -5.6], [-3.056, 5.214, -5.586], [-9.116, 5.244, -5.609], [-6.101, 6.966, -4.605], [-3.026, 6.964, -4.596], [-9.102, 6.975, -4.607], [-7.602, 4.52, -4.697], [-4.562, 4.557, -4.611], [-1.517, 4.532, -4.665], [-6.079, 2.085, -4.42], [-3.037, 2.081, -4.405], [-9.115, 2.092, -4.413], [-7.596, 2.919, -3.778], [-4.557, 2.919, -3.778], [-1.519, 2.919, -3.778], [-6.076, 6.838, -2.711], [-3.038, 6.838, -2.711], [-9.115, 6.838, -2.711], [-6.076, 0.329, -2.136], [-3.038, 0.329, -2.136], [-9.115, 0.329, -2.136], [-6.076, 5.181, -1.928], [-3.038, 5.181, -1.928], [-9.115, 5.181, -1.928], [-7.596, 2.778, -1.917], [-4.557, 2.778, -1.917], [-1.519, 2.778, -1.917], [-7.596, 4.521, -0.912], [-4.557, 4.521, -0.912], [-1.519, 4.521, -0.912], [-6.076, 1.811, -0.887], [-3.038, 1.811, -0.887], [-9.115, 1.811, -0.887], [-6.076, 3.554, 0.118], [-3.038, 3.554, 0.118], [-9.115, 3.554, 0.118], [-7.596, 1.152, 0.129], [-4.557, 1.152, 0.129], [-1.519, 1.152, 0.129], [-7.596, 6.003, 0.337], [-4.557, 6.003, 0.337], [-1.519, 6.003, 0.337], [-9.115, 6.863, 0.912], [-6.076, 6.863, 0.912], [-3.038, 6.863, 0.912], [-6.076, 3.413, 1.979], [-3.038, 3.413, 1.979], [-9.115, 3.413, 1.979], [-7.596, 4.273, 2.554], [-4.557, 4.273, 2.554], [-1.519, 4.273, 2.554], [-6.076, 1.755, 2.762], [-3.038, 1.755, 2.762], [-9.115, 1.755, 2.762], [-9.115, 6.722, 2.774], [-6.076, 6.722, 2.774], [-3.038, 6.722, 2.774], [-7.596, 1.096, 3.778], [-4.557, 1.096, 3.778], [-1.519, 1.096, 3.778], [-7.596, 5.754, 3.804], [-4.557, 5.754, 3.804], [-1.519, 5.754, 3.804], [-6.062, 0.12, 4.865], [-3.036, 0.136, 4.766], [-9.13, 0.121, 4.853], [-9.119, 5.104, 4.871], [-6.06, 5.133, 4.893], [-3.05, 5.137, 4.896], [-7.59, 2.556, 5.07], [-4.553, 2.54, 5.091], [-1.527, 2.533, 5.1], [-9.113, 3.43, 5.614], [-6.075, 3.443, 5.591], [-3.038, 3.448, 5.586], [-4.562, 7.381, 6.54], [-10.637, 7.331, 6.697], [-6.066, -0.019, 6.724], [-7.607, 0.815, 7.308], [-1.553, 0.779, 7.367], [-4.508, 0.798, 7.36], [-9.118, 3.257, 7.484], [-6.061, 3.345, 7.476], [-3.047, 3.325, 7.475], [-7.597, 5.757, 7.649], [-1.514, 5.743, 7.634], [-4.535, 5.937, 7.751], [-1.522, 2.388, 8.455], [-4.576, 2.408, 8.546], [-7.591, 2.317, 8.485], [-6.175, 4.915, 8.644], [-2.95, 4.923, 8.612], [-9.111, 5.091, 8.63], [-4.539, 7.245, 9.198], [-7.706, 3.987, 9.584], [-9.165, 1.61, 9.622], [-1.468, 3.991, 9.593], [-6.073, 1.658, 9.47], [-4.513, 4.093, 9.568], [-3.05, 1.643, 9.533], [-5.917, 6.276, 10.034], [-3.1, 6.383, 10.048], [-9.143, 6.396, 10.151], [-1.602, 7.398, 10.682], [-5.874, 0.245, 11.005], [-0.012, 3.299, 11.202], [-4.496, 5.187, 11.551], [-9.589, 5.953, 12.324], [-6.495, 2.983, 12.808], [-5.533, 6.91, 12.584], [-1.206, 2.367, 13.319], [-8.604, 0.96, 13.808], [-3.119, 1.187, 13.766], [-7.043, 5.733, 13.863], [-1.247, 4.284, 14.542], [-5.907, 1.517, 14.748], [-4.604, 3.885, 14.594], [-8.432, 5.142, 15.445], [-1.311, 7.201, 15.614], [-2.704, 0.615, 15.904], [-0.781, 3.103, 16.41], [-8.507, 6.984, 16.808], [-7.536, 3.417, 16.591], [-0.848, 0.988, 17.178], [-4.162, 1.987, 16.996], [-4.697, 5.947, 16.816], [-1.73, 4.327, 18.011], [-7.866, 1.498, 17.673], [-2.591, 6.526, 20.298], [-4.352, 0.208, 20.097], [-7.517, 1.659, 19.804], [-1.751, 2.41, 20.77], [-4.863, 3.996, 19.854], [-8.289, 5.187, 20.136]]}, "structure_relaxed_in_r2scan": {"lattice_angstrom": [[-1.519, 7.369, 0.0], [-9.115, 0.0, 0.0], [3.358, 1.851, 39.065]], "species": ["O", "Dy", "Dy", "Dy", "Dy", "Dy", "Dy", "O", "O", "O", "O", "O", "Ga", "O", "Dy", "Dy", "Dy", "Dy", "Dy", "O", "O", "O", "Ga", "Ga", "Ga", "Ga", "Ga", "O", "O", "O", "O", "O", "O", "O", "O", "O", "Ga", "Ga", "Ga", "Ga", "Ga", "Ga", "O", "O", "O", "O", "O", "O", "O", "O", "O", "Ga", "Ga", "Ga", "Ga", "Ga", "Ga", "O", "O", "O", "O", "O", "O", "O", "O", "O", "Ga", "Ga", "Ga", "Ga", "Ga", "Ga", "O", "O", "O", "O", "O", "O", "O", "O", "O", "Ga", "Ga", "Ga", "Ga", "Ga", "Ga", "O", "O", "O", "O", "O", "O", "O", "O", "O", "Ga", "Ga", "Ga", "Ga", "Ga", "Ga", "O", "O", "O", "O", "O", "O", "O", "O", "O", "Ga", "Ga", "Ga", "Ga", "Ga", "Ga", "O", "O", "O", "O", "O", "O", "O", "O", "O", "Ga", "Ga", "Ga", "Ga", "Ga", "Ga", "O", "O", "O", "O", "O", "O", "O", "O", "O", "Ga", "Ga", "Ga", "Ga", "Ga", "Ga", "Ga", "O", "O", "O", "O", "O", "O", "O", "O", "O", "Ga", "Dy", "Dy", "Dy", "Ga", "Ga", "O", "O", "Dy", "Dy", "Dy", "Dy", "Ga", "Ga", "O", "O", "O", "O", "Dy", "Dy", "Dy", "Dy", "Dy", "Dy", "O", "Dy", "Dy", "Dy", "Dy", "Dy", "Dy"], "cartesian_positions_angstrom": [[-5.178, 0.859, -16.44], [-3.666, 5.082, -16.274], [-6.393, 2.649, -16.294], [-0.617, 3.657, -16.131], [-3.095, 1.462, -15.89], [-6.743, 6.306, -15.296], [-1.093, 7.211, -15.655], [-8.277, 2.04, -15.471], [-1.846, 5.098, -14.94], [-1.618, 2.366, -14.335], [-5.499, 7.761, -14.042], [-8.237, 7.058, -13.946], [-5.365, 4.009, -14.027], [-1.635, 7.615, -13.569], [-2.629, 3.861, -13.093], [-8.688, 2.309, -13.27], [-5.502, 1.319, -12.909], [-3.656, 7.126, -13.074], [-9.535, 6.345, -12.27], [-9.318, 4.008, -11.912], [-7.461, 1.135, -11.672], [-2.441, 5.716, -12.005], [-1.658, 1.185, -10.379], [-4.559, 1.075, -10.143], [-9.23, 3.835, -10.081], [-3.575, 3.852, -10.349], [-7.599, 1.245, -9.849], [-9.197, 5.573, -9.393], [-6.147, 5.517, -9.212], [-4.604, 2.784, -9.187], [-1.54, 2.928, -9.306], [-7.803, 2.97, -9.252], [-9.208, 0.46, -9.389], [-6.134, 0.564, -9.038], [-3.17, 5.343, -9.107], [-2.989, 0.548, -9.157], [-7.62, 6.183, -8.477], [-4.669, 6.218, -8.471], [-1.667, 6.207, -8.531], [-4.603, 2.855, -7.384], [-1.582, 2.852, -7.428], [-7.633, 2.944, -7.36], [-9.187, 3.83, -6.943], [-3.074, 3.73, -6.824], [-6.105, 3.783, -6.841], [-7.668, 6.163, -6.619], [-7.638, 1.266, -6.623], [-1.554, 6.184, -6.674], [-1.537, 1.229, -6.607], [-4.59, 6.173, -6.594], [-4.586, 1.216, -6.568], [-6.112, 0.568, -5.612], [-3.059, 0.561, -5.599], [-9.142, 0.57, -5.612], [-6.097, 5.232, -5.558], [-3.07, 5.218, -5.588], [-9.151, 5.234, -5.587], [-6.109, 6.956, -4.569], [-3.043, 6.964, -4.582], [-9.147, 6.979, -4.588], [-7.632, 4.56, -4.583], [-4.576, 4.573, -4.55], [-1.539, 4.572, -4.581], [-6.084, 2.058, -4.358], [-3.04, 2.049, -4.346], [-9.119, 2.069, -4.372], [-7.596, 2.919, -3.778], [-4.557, 2.919, -3.778], [-1.519, 2.919, -3.778], [-6.076, 6.838, -2.711], [-3.038, 6.838, -2.711], [-9.115, 6.838, -2.711], [-6.076, 0.329, -2.136], [-3.038, 0.329, -2.136], [-9.115, 0.329, -2.136], [-6.076, 5.181, -1.928], [-3.038, 5.181, -1.928], [-9.115, 5.181, -1.928], [-7.596, 2.778, -1.917], [-4.557, 2.778, -1.917], [-1.519, 2.778, -1.917], [-7.596, 4.521, -0.912], [-4.557, 4.521, -0.912], [-1.519, 4.521, -0.912], [-6.076, 1.811, -0.887], [-3.038, 1.811, -0.887], [-9.115, 1.811, -0.887], [-6.076, 3.554, 0.118], [-3.038, 3.554, 0.118], [-9.115, 3.554, 0.118], [-7.596, 1.152, 0.129], [-4.557, 1.152, 0.129], [-1.519, 1.152, 0.129], [-7.596, 6.003, 0.337], [-4.557, 6.003, 0.337], [-1.519, 6.003, 0.337], [-9.115, 6.863, 0.912], [-6.076, 6.863, 0.912], [-3.038, 6.863, 0.912], [-6.076, 3.413, 1.979], [-3.038, 3.413, 1.979], [-9.115, 3.413, 1.979], [-7.596, 4.273, 2.554], [-4.557, 4.273, 2.554], [-1.519, 4.273, 2.554], [-6.076, 1.755, 2.762], [-3.038, 1.755, 2.762], [-9.115, 1.755, 2.762], [-9.115, 6.722, 2.774], [-6.076, 6.722, 2.774], [-3.038, 6.722, 2.774], [-7.596, 1.096, 3.778], [-4.557, 1.096, 3.778], [-1.519, 1.096, 3.778], [-7.596, 5.754, 3.804], [-4.557, 5.754, 3.804], [-1.519, 5.754, 3.804], [-6.058, 0.12, 4.843], [-3.035, 0.133, 4.76], [-9.121, 0.121, 4.832], [-9.117, 5.097, 4.825], [-6.061, 5.115, 4.853], [-3.048, 5.123, 4.856], [-7.584, 2.59, 5.01], [-4.551, 2.575, 5.034], [-1.525, 2.574, 5.027], [-9.108, 3.435, 5.608], [-6.074, 3.439, 5.613], [-3.036, 3.447, 5.598], [-4.55, 7.415, 6.562], [-10.612, 7.348, 6.712], [-6.05, -0.002, 6.738], [-7.584, 0.873, 7.231], [-1.522, 0.845, 7.252], [-4.511, 0.872, 7.269], [-9.111, 3.303, 7.438], [-6.035, 3.374, 7.469], [-3.03, 3.354, 7.457], [-7.585, 5.784, 7.661], [-1.486, 5.776, 7.655], [-4.504, 5.995, 7.776], [-1.482, 2.4, 8.411], [-4.569, 2.408, 8.558], [-7.584, 2.309, 8.52], [-6.187, 4.912, 8.69], [-2.914, 4.94, 8.652], [-9.093, 5.104, 8.693], [-4.502, 7.211, 9.292], [-7.704, 3.978, 9.56], [-9.155, 1.607, 9.473], [-1.45, 3.985, 9.575], [-6.046, 1.608, 9.426], [-4.498, 4.092, 9.554], [-3.014, 1.626, 9.464], [-5.913, 6.272, 10.05], [-3.054, 6.368, 10.101], [-9.135, 6.405, 10.206], [-1.56, 7.487, 10.79], [-5.862, 0.246, 11.076], [-0.123, 3.11, 11.278], [-4.467, 5.136, 11.602], [-9.397, 5.804, 12.292], [-6.399, 2.907, 12.71], [-5.518, 6.858, 12.587], [-1.196, 2.375, 13.315], [-8.617, 0.88, 13.72], [-3.163, 1.208, 13.744], [-6.949, 5.638, 13.916], [-1.261, 4.316, 14.562], [-5.954, 1.5, 14.782], [-4.613, 3.8, 14.659], [-8.418, 5.052, 15.416], [-1.337, 7.055, 15.501], [-2.752, 0.562, 15.811], [-0.819, 3.035, 16.379], [-8.541, 6.905, 16.737], [-7.58, 3.309, 16.607], [-0.869, 0.897, 17.03], [-4.192, 1.863, 17.052], [-4.786, 5.926, 16.766], [-1.811, 4.25, 17.936], [-7.933, 1.376, 17.646], [-2.821, 6.406, 20.146], [-4.484, 0.022, 19.987], [-7.658, 1.44, 19.777], [-1.932, 2.245, 20.487], [-5.107, 3.86, 19.77], [-8.444, 5.06, 20.071]]}}], "notes_on_the_results": {"why_null": "Values of rough_electron_barriers_at_the_semiconductors_upper_and_lower_faces_from_the_field_in_its_middle_eV that aren't known to be sound are left out.", "notes": ["in cell 1 one or more of the contact's atoms have at least four O neighbours, as in their oxide, which the mixed layer's thickness can miss; the barrier is that of this reacted interface", "in cell 1 the two interfaces together hold much more O than the semiconductor's formula gives, as the search could add and remove atoms; a real contact with less O to draw on could have another barrier", "a thin film of so reactive a metal may not keep the strain whose energy is taken out of the interface energy, and that strain energy is worth about 0.07 J/m², or 1% of the interface energy", "at electron barriers under 0.31 eV the Fermi level is inside r²SCAN's own conduction band, whose electrons may hold the barrier up", "in its cell the two crystals have mixed, so the interface isn't abrupt: the barrier there is that of the mixed layer found, and not of the contact's own crystal and face, and the interface energy includes the heat of that reaction, as far as this thin cell and short search let it go", "the search could add or remove atoms at the chemical potentials given, as if from a reservoir, and the interface energy includes what that gained; had the two crystals been their only source, with pure elements left over, the same cells would give −5.07 J/m², or less if those elements reacted in turn", "the valence edge is the highest level on the k-mesh, without spin–orbit coupling, so the gap and the hole barrier may be a little over this method's converged values", "the bulk lattices, and any relaxation that isn't's, with its printed forces, are from older builds, which hold a lanthanide's 4f shell in the core by other PAW files: pslibrary's, with an added f projector"]}, "run_times": ["structure search with the learned potential PET-MAD (188 atoms): 989 s on 16 vCPUs (AMD EPYC).", "r²SCAN relaxation (188 atoms): 452 s on 16 vCPUs (AMD EPYC).", "r²SCAN single point of a contact's cell (188 atoms): 118 s on 32 vCPUs (AMD EPYC).", "r²SCAN single point of the bulk semiconductor in the DFT code (10 atoms): 6 s on 16 vCPUs (AMD EPYC).", "r²SCAN single points of the bulk references in the DFT code, 4 runs (2 to 10 atoms): 6 to 8 s each on 8 vCPUs (AMD EPYC, Intel Xeon).", "r²SCAN relaxation of the bulk contact, strained and unstrained, in the DFT code (2 atoms): 38 s on 4 vCPUs (Intel Xeon)."]}